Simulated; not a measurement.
{"formula": "In2AlSe4", "space_group": "I-42m", "property": "orbital make-up of the electronic states", "method": {"name": "r²SCAN+rVV10, with Löwdin's projections of the states", "program": "our DFT code", "known_error": "In our tests on 61 crystals, our DFT code and VASP agreed within 0.05 eV on a centre and 1 point on a share nine times in ten, but another choice of orbitals often changes a share by 10 to 60% of itself, and typically moves a centre by 0.1 eV, or by 0.3 for an early metal's d and 0.7 for a metal's p."}, "notes": ["Our DFT code projects the states on free atoms' orbitals, made orthogonal by Löwdin's method, and our own script averages over energy, so counts and shares are approximate.", "A shell's centre is the mean energy of the middle 80% of its filled states, over all its element's atoms, and its marks are the means around their 10% and 90% points. Its count includes its share of the bonds, so a formally empty shell has one too.", "Energies are from the Fermi level, and states are counted down to −17 eV. A shell may have gaps between its marks, so its centre is a mean and needn't be a level. Weight in a distant band can pull a mark far out, and the centre too.", "Densities of states are of both spins, and are converged to about 5%, except beside narrow peaks and in dips. Those at the Fermi level are averaged over about 0.1 eV, so beside a steep edge they take in its tail.", "The rest of the states lies in shells that aren't named, such as most elements' outer s, or in no orbital, as between the atoms.", "These states are calculated without spin–orbit coupling, which would split In 5p and Se 4p."], "values": {"filled_shells": {"In 5s": {"electrons_per_atom": 1.2, "centre_eV": -6.13, "lower_mark_eV": -10.9, "upper_mark_eV": -0.7}, "In 5p": {"electrons_per_atom": 1.5, "centre_eV": null, "lower_mark_eV": null, "upper_mark_eV": -2.6}, "Al 3p": {"electrons_per_atom": 1.7, "centre_eV": null, "lower_mark_eV": null, "upper_mark_eV": -3.4}, "Se 4p": {"electrons_per_atom": 4.5, "centre_eV": -4.1, "lower_mark_eV": -6.8, "upper_mark_eV": -2.7}}, "states_at_the_fermi_level_per_eV_per_atom": 0.34, "mean_states_per_eV_per_atom_in_ranges_from_the_fermi_level": {"−1.5 to 0 eV": 0.095, "−0.3 to 0 eV": 0.26, "0 to 0.3 eV": 0.35, "0 to 1.5 eV": 0.27}, "shares_at_the_fermi_level_percent": {"In 5s": 38, "Se 4p": 34, "In 5p": 14, "Al 3p": 2, "the rest": 11}, "states_at_the_fermi_level_per_eV_per_atom_of_its_element": {"In 5s": 0.46, "In 5p": 0.17, "Al 3p": 0.048, "Se 4p": 0.21}}, "structure": {"cell": {"a": 6.5, "c": 9.393}, "sites": [["In", "4d", 0, 0.5, 0.25], ["Al", "2a", 0, 0, 0], ["Se", "8i", 0.2387, 0.2387, 0.1025]], "relaxed_in": "r²SCAN+rVV10", "starting_structure": "a calculated one from the Alexandria database"}, "ground_state": {"method": "r²SCAN+rVV10", "program": "our DFT code", "energy_above_hull_meV_per_atom": 101, "magnetic_order": "none"}, "notes_on_the_results": {"notes": ["Part of In 5p lies far down, among the s bands, which pull its lower mark down to −14.4 eV, and can pull its centre too, which comes out at −6.28 eV, so neither is given as a value.", "Part of Al 3p lies far down, among the s bands, which pull its lower mark down to −14.4 eV, and can pull its centre too, which comes out at −7.45 eV, so neither is given as a value.", "Within 1.5 eV of the Fermi level the density of states, per eV and atom and averaged over about 0.1 eV, is highest (0.41) at +1.05 eV. It stays above half of that from +0.68 to +1.23 eV. Unaveraged, it is under 0.002, as in a gap or a very light band, from about −2.43 to −1.48 eV."]}, "run_times": {"this_property": ["Our DFT code, r²SCAN+rVV10 single point with density of states (7 atoms, 8×8×8 k-mesh, 14×14×14 k-mesh for the density of states): 43 s on 16 vCPUs (Intel Xeon)."]}}